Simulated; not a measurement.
{"formula": "InMo4O6", "space_group": "P4/mbm", "property": "relaxed structure and formation energy", "method": {"name": "r²SCAN", "program": "dft", "known_error": "On oxides and halides in our tests, it missed measured formation enthalpies by 0.07 eV per atom and volumes by 1% on average. Its competing phases and elements may have used any of our builds. Put on one zero, their energies agreed within 0.13 meV per atom in nine of ten, but about one magnetic run in fifty ended in another state."}, "notes": ["A learned potential took the relaxation's first steps, and DFT finished it. No distortion of lower symmetry was looked for, except any that an order of spins or orbitals brings, so the crystal may be unstable against one.", "The hull is built from a list of measured and predicted phases of these elements, in the same method. Most of those were relaxed by a learned potential and then loosely by DFT, which in a few left the potential's cell as it was.", "In our tests the cohesive energies of 22 transition metals missed by 0.4 eV per atom on average, and a compound carries its elements' errors in proportion.", "The states at the Fermi level are averaged over about 0.1 eV.", "A label such as Mo1 counts that element's sites, in the structure's order.", "The formation energy is relative to tetragonal In, bcc Mo and O₂ molecules.", "Our list of phases has no other structure of this formula, so none was compared."], "caution": "Some of these results are doubtful; see the notes after them.", "values": {"formation_energy_eV_per_atom": -1.735, "energy_above_hull_meV_per_atom": 0, "cohesive_energy_eV_per_atom": 5.55, "band_gap_eV": 0.0, "states_at_fermi_level_per_eV_per_atom": 0.36, "unenhanced_sommerfeld_coefficient_mJ_per_K2_per_mol_of_atoms": 0.84, "density_g_per_cm3": 7.35, "volume_Å3_per_atom": 12.21, "magnetic_order": "none", "dimensions_of_bonding": 3, "is_polar": false, "nearest_neighbours_Å": {"Mo–O": 2.04, "In–O": 2.4}, "neighbours": {"In": "4 O at 2.40 Å and 2 In at 2.85 Å [InO₄ square]", "Mo1": "4 O (2 at 2.04 and 2 at 2.07 Å) and 7 Mo (5 at 2.77 and 2 at 2.85 Å)", "Mo2": "5 O (4 at 2.04 and 1 at 2.09 Å) and 6 Mo (4 at 2.77 and 2 at 2.85 Å) [MoO₅ square pyramid]", "O1": "3 Mo (2 at 2.04 and 1 at 2.09 Å)", "O2": "3 Mo (2 at 2.04 and 1 at 2.07 Å) and 1 In at 2.40 Å"}, "shortest_distances_of_other_pairs_Å": {"In–Mo": 3.99}, "lowest_mixture_of_other_formulas": [{"formula": "MoO2", "space_group": "P2_1/c", "share_of_atoms": 0.818, "formation_energy_eV_per_atom": -2.11, "structure_is_from": "the Materials Project"}, {"formula": "MoIn4", "space_group": "Im-3m", "share_of_atoms": 0.114, "formation_energy_eV_per_atom": -0.06, "structure_is_from": "Alexandria"}, {"formula": "Mo", "share_of_atoms": 0.068}], "energy_above_that_mixture_meV_per_atom": -2}, "structure": {"cell": {"a": 9.704, "c": 2.853}, "sites": [["In", "2a", 0, 0, 0], ["Mo", "4g", 0.1009, 0.6009, 0], ["Mo", "4h", 0.3592, 0.8592, 0.5], ["O", "4h", 0.2068, 0.7068, 0.5], ["O", "8i", 0.0454, 0.2436, 0]], "relaxed_in": "r²SCAN", "before_relaxation": {"source": "a calculated one from the Open Quantum Materials Database", "space_group": "P4/mbm", "cell": {"a": 9.74, "c": 2.845}, "sites": [["In", "2a", 0, 0, 0], ["Mo", "4g", 0.1013, 0.6013, 0], ["Mo", "4h", 0.3583, 0.8583, 0.5], ["O", "4h", 0.2075, 0.7075, 0.5], ["O", "8i", 0.0431, 0.241, 0]]}}, "notes_on_the_results": {"notes": ["In r²SCAN+U the crystal comes out antiferromagnetic instead.", "Through its 4 O, In shares corners with 12 Mo. Through its 4 O, Mo1 shares corners with 2 In and 8 Mo (Mo–O–Mo 85 to 136°). Through its 5 O, Mo2 shares edges with 2 Mo, and corners with 4 In and 6 Mo (Mo–O–Mo 85 to 136°).", "No lower state came from starting with parallel or opposed spins."]}, "run_times": {"relaxation_and_ground_state": ["The learned potential PET-MAD, first guess at the structure, which DFT may not use (22 atoms): 16 s on 4 vCPUs (AMD EPYC).", "r²SCAN single point, 16 runs: from 7 s (22 atoms, 90 k-points, light settings) to 3.9 min (44 atoms, 45 k-points, spin-polarised, light settings) on 4 vCPUs, summing to 13 min.", "r²SCAN single point (44 atoms, 45 k-points, spin-polarised, light settings): 18 s on 16 vCPUs (Intel Xeon Platinum 8488C).", "r²SCAN relaxation (22 atoms, 144 k-points, 7 steps): 36 s on 4 vCPUs (Intel Xeon 6975P-C).", "r²SCAN single point with band energies (22 atoms, 162 k-points, bands at 114 k-points): 41 s on 4 vCPUs (Intel Xeon 6975P-C).", "Together these used 62 vCPU-minutes."]}}